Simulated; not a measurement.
{"formula": "BaTa2O3(PO4)2", "space_group": "R-3m", "property": "surface energy and band edges", "of": {"face": "(1 0 -1 7)", "terminations": ["O, with O at 0.20 Å and 3 O at 1.01 Å beneath it as cut", "O, with 3 O at 1.01 Å beneath it as cut"]}, "method": {"name": "r²SCAN on a slab", "program": "dft"}, "notes": ["The cut isn't flat, but goes round some atoms.", "The cut breaks 10.5 Ba–O (2.94 to 3.08 Å) and 3.9 Ta–O (1.88 to 2.06 Å) bonds per nm², for the two new faces together.", "The slab's two sides differ, so its energy and stress are their means, and any pair of numbers is in the order of the terminations.", "The slab is bare and stoichiometric. A learned potential (PET-OMat) chose its cut.", "The values leave out spin–orbit coupling.", "The remaining notes are on the crystal's structure and ground state.", "In a wide-gap oxide of Ti, V, Nb, Ta, Mo or W, the gap in r²SCAN is typically 0 to 15% below the measured edge of absorption, by our tests."], "caution": "Some of these results are doubtful; see the notes after them.", "values": {"mean_surface_energy_J_per_m2": null, "ionisation_energy_eV": null, "electron_affinity_eV": null}, "structure": {"cell": {"a": 5.29, "c": 29.153}, "sites": [["Ba", "3a", 0, 0, 0], ["Ta", "6c", 0, 0, 0.1292], ["P", "6c", 0, 0, 0.3997], ["O", "6c", 0, 0, 0.3481], ["O", "9d", 0.5, 0, 0.5], ["O", "18h", 0.1588, 0.8412, 0.5819]], "relaxed_in": "r²SCAN", "starting_structure": "a calculated one, made by putting other elements into a structure from the Materials Project or the Crystallography Open Database and relaxing it with the learned potential PET-OMat", "slab": {"atoms": 96, "thickness_A": 18.5, "surface_cell": {"a": 5.29, "b": 14.69, "gamma": 100.4}}}, "ground_state": {"method": "r²SCAN", "program": "dft", "energy_above_hull_meV_per_atom": 0, "magnetic_order": "none"}, "notes_on_the_results": {"notes": ["As cut, the slab has an electric field inside, from a polar cut or from charge that passes between its sides, and it wasn't relaxed. Another termination of this face needn't have one. Such a field tilts a slab's levels, and makes its energy depend on its thickness. So its figures are unreliable, and none is given as a value."], "on_the_method": {"known_error": "None applies, since it gives no value."}}, "run_times": {"this_property": ["The learned potential PET-OMat, first guess at the structure, which DFT may not use (16 atoms): 10 s on 4 vCPUs (Intel Xeon).", "The learned potential PET-OMat, screening and relaxations of candidate slabs, 4 runs (at most 128 atoms): from 3.5 min (1 face) to 18 min (12 faces) on 16 vCPUs (AMD EPYC), summing to 33 min.", "r²SCAN relaxation in a fixed cell, 5 runs (cell with vacuum): from 44 s (64 atoms, 8 k-points, 7 steps) to 74 s (96 atoms, 4 k-points, 10 steps) on 16 vCPUs (AMD EPYC), summing to 5.3 min.", "r²SCAN single point, 11 runs: from 16 s (32 atoms, 36 k-points) to 5.6 min (96 atoms, 44 k-points, cell with vacuum) on 16 vCPUs, summing to 12 min.", "r²SCAN single point, 3 runs (16 atoms): from 15 s (64 k-points) to 23 s (80 k-points) on 4 vCPUs (AMD EPYC), summing to 56 s.", "r²SCAN single point with band energies, 2 runs (96 atoms, cell with vacuum): 65 s (12 k-points, bands at 18 k-points) and 1.7 min (6 k-points, bands at 14 k-points) on 16 vCPUs (AMD EPYC).", "r²SCAN single point with band energies, 2 runs (16 atoms, bands at 1 k-point): 8 s (25 k-points) and 8 s (32 k-points) on 4 vCPUs (AMD EPYC).", "HSE06 single point (16 atoms, 25 k-points): 13 s on 16 vCPUs (AMD EPYC).", "HSE06 single point, 2 runs (64 atoms, cell with vacuum): 82 s (4 k-points) and 1.8 min (6 k-points) on 16 vCPUs (AMD EPYC).", "Together these used 15 vCPU-hours.", "These runs were for 4 cuts of its faces together."]}}